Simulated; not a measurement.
{"formula": "TiRhPdAu", "space_group": "Pmmm", "property": "plasma frequency and Fermi velocity", "method": {"name": "r²SCAN", "program": "The DFT code and BoltzTraP2 26.3.1", "known_error": "In our tests on 28 metals, its plasma frequencies missed the measured ones by 13% in the median and were mostly too high, most of all in the magnets Fe and FeSn, at 1.7 and 2.6 times the measured."}, "notes": ["BoltzTraP2 interpolated the bands from 546 irreducible k-points. The sums over the Fermi surface are at 300 K, without spin–orbit coupling. The plasma frequency is Drude's, unscreened. All electrons are taken to have one mean free path λ, which isn't calculated. Correlations that make electrons heavier are left out."], "values": {"plasma_frequency_eV": 2.55, "rms_fermi_velocity_1e5_m_per_s": 4.64, "resistivity_times_mean_free_path_1e-16_ohm_m2": 40.5, "lowest_plasma_frequency_eV": 2.32, "highest_plasma_frequency_eV": 2.81, "resistivity_times_mean_free_path_along_best_axis_1e-16_ohm_m2": 35.5, "resistivity_times_mean_free_path_along_worst_axis_1e-16_ohm_m2": 44.7}, "structure": {"cell": {"a": 3.756, "b": 3.906, "c": 4.109}, "sites": [["Ti", "1a", 0, 0, 0], ["Rh", "1f", 0.5, 0.5, 0], ["Pd", "1d", 0.5, 0, 0.5], ["Au", "1g", 0, 0.5, 0.5]], "relaxed_in": "r²SCAN", "starting_structure": "a calculated one from the Alexandria database"}, "ground_state": {"method": "r²SCAN", "program": "dft", "energy_above_hull_meV_per_atom": 9, "magnetic_order": "none"}, "notes_on_the_results": {"notes": ["The plasma frequency is 2.81 eV along c, 2.48 along b and 2.32 along a, with a root mean square of 2.55. On their own k-mesh, these sums have 0.17 states per eV and atom at the Fermi level.", "The resistivity times λ is 35.5 × 10⁻¹⁶ Ω m² along c, 42.4 along b and 44.7 along a, with a harmonic mean of 40.5."]}, "run_times": {"this_property": ["r²SCAN single point with band energies, 3 runs (4 atoms, 720 k-points): from 10 s (bands at 205 k-points) to 16 s (bands at 546 k-points) on 4 vCPUs (AMD EPYC), summing to 39 s.", "BoltzTraP2, band interpolation and Boltzmann transport, 2 runs (4 atoms, 6 bands): 7 s (205 irreducible k-points) and 7 s (546 irreducible k-points) on 4 vCPUs (AMD EPYC).", "Together these used 3.5 vCPU-minutes."]}}